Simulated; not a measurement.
{"formula": "ZrNiGa5", "space_group": "P4/mmm", "property": "relaxed structure and formation energy", "method": {"name": "r²SCAN", "program": "dft", "known_error": "On alloys and other crystals with few anions or none in our tests, it missed measured formation enthalpies by 0.05 eV per atom and volumes by 1.5% on average. Its competing phases and elements may have used any of our builds. Put on one zero, their energies agreed within 0.13 meV per atom in nine of ten, but about one magnetic run in fifty ended in another state."}, "notes": ["A learned potential took the relaxation's first steps, and DFT finished it. No distortion of lower symmetry was looked for, except any that an order of spins or orbitals brings, so the crystal may be unstable against one.", "The hull is built from a list of measured and predicted phases of these elements, in the same method. Most of those were relaxed by a learned potential and then loosely by DFT, which in a few left the potential's cell as it was.", "In our tests the cohesive energies of 22 transition metals missed by 0.4 eV per atom on average, and a compound carries its elements' errors in proportion.", "The states at the Fermi level are averaged over about 0.1 eV.", "A label such as Ga1 counts that element's sites, in the structure's order.", "The formation energy is relative to ω-Zr (lower in r²SCAN than its usual form), ferromagnetic fcc Ni and α-Ga.", "Our list of phases has no other structure of this formula, so none was compared."], "structure": {"cell": {"a": 4.131, "c": 6.594}, "sites": [["Zr", "1a", 0, 0, 0], ["Ni", "1b", 0, 0, 0.5], ["Ga", "1c", 0.5, 0.5, 0], ["Ga", "4i", 0, 0.5, 0.3033]], "relaxed_in": "r²SCAN", "before_relaxation": {"source": "a calculated one from the Alexandria database", "space_group": "P4/mmm", "cell": {"a": 4.2, "c": 6.593}, "sites": [["Zr", "1a", 0, 0, 0], ["Ni", "1b", 0, 0, 0.5], ["Ga", "1c", 0.5, 0.5, 0], ["Ga", "4i", 0, 0.5, 0.3012]]}}, "values": {"formation_energy_eV_per_atom": -0.427, "energy_above_hull_meV_per_atom": 38, "cohesive_energy_eV_per_atom": 3.93, "band_gap_eV": 0.0, "states_at_fermi_level_per_eV_per_atom": 0.34, "unenhanced_sommerfeld_coefficient_mJ_per_K2_per_mol_of_atoms": 0.8, "density_g_per_cm3": 7.36, "volume_Å3_per_atom": 16.07, "magnetic_order": "none", "dimensions_of_bonding": 3, "is_polar": false, "nearest_neighbours_Å": {"Ni–Ga": 2.44, "Ga–Ga": 2.59, "Zr–Ga": 2.87}, "neighbours": {"Zr": "12 Ga (8 at 2.87 and 4 at 2.92 Å)", "Ni": "8 Ga at 2.44 Å [cube]", "Ga1": "8 Ga at 2.87 Å and 4 Zr at 2.92 Å [cuboctahedron]", "Ga2": "2 Ni at 2.44 Å, 7 Ga (1 at 2.59, 2 at 2.87 and 4 at 2.92 Å) and 2 Zr at 2.87 Å"}, "shortest_distances_of_other_pairs_Å": {"Zr–Ni": 3.3}, "lowest_mixture_of_other_formulas": [{"formula": "ZrNi2Ga7", "space_group": "I4/mmm", "share_of_atoms": 0.714, "formation_energy_eV_per_atom": -0.443, "structure_is_from": "our own calculations"}, {"formula": "ZrGa3", "space_group": "I4/mmm", "share_of_atoms": 0.286, "formation_energy_eV_per_atom": -0.521, "structure_is_from": "the Materials Project"}], "energy_above_that_mixture_meV_per_atom": 38}, "notes_on_the_results": {"notes": ["The relaxed crystal is itself among the listed phases, one built by analogy with a form of ZrCoGa₅.", "No lower state came from starting with parallel or opposed spins."]}, "run_times": {"relaxation_and_ground_state": ["The learned potential PET-OMat, first guess at the structure, which DFT may not use (7 atoms): 10 s on 4 vCPUs (AMD EPYC).", "r²SCAN single point, 10 runs: from 7 s (7 atoms, 294 k-points, light settings) to 25 s (14 atoms, 144 k-points, spin-polarised, light settings) on 4 vCPUs (AMD EPYC), summing to 2.4 min.", "r²SCAN relaxation (7 atoms, 384 k-points, 5 steps): 10 s on 4 vCPUs (AMD EPYC).", "r²SCAN single point with band energies (7 atoms, 384 k-points, bands at 186 k-points): 14 s on 4 vCPUs (AMD EPYC).", "Together these used 12 vCPU-minutes."]}}